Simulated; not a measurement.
{"formula": "Sb2Se3", "space_group": "C2/m", "property": "point defect", "of": {"defect": "Te on Sb's site", "site": ["Sb", "4i", 0.3044, 0, 0.8632]}, "method": {"name": "HSE06 supercell at one k-point, with the atoms held where r²SCAN+rVV10 left them after a search in PBEsol, and corrected for its size", "program": "VASP 6.6.1, with our DFT code for the band gap and the permittivities, our DFT code for the step to the valence-band top, and pydefect 0.10.1 for the correction", "known_error": "Twenty donors' levels were 0.13 eV from measured ones on average, but the eight deeper than 0.1 eV were 0.3 off and the worst 1.2. Any check of this hybrid's levels against measurement, here or in the notes, used r²SCAN's step from the supercell's highest filled level to the valence-band top. None was repeated with the hybrid's own step, which is used here. That step is calculated in our DFT code, and is taken to be the same in VASP."}, "notes": ["Charges from +1 to −1 were calculated, in a supercell of 50 atoms whose images lie 9.9 Å apart. There, at one mean-value k-point, away from Γ, VASP relaxed twelve defect structures with PBEsol, and then, with r²SCAN+rVV10, the best at each charge that the defect held. A relaxation stops, often at its first step in the second functional, once it is predicted to gain under 4 meV more in the first or 8 meV in the second, and that gain is counted. One that runs out of steps may have up to 50 meV left. The size correction (after Kumagai and Oba) uses a static permittivity of 19 to 121 by axis. Of two sites it is on the one that is lowest at a charge of +1, by 0.10 eV in PBEsol. Its other charges were started only there, and on another site its levels may differ.", "Only the nearest neighbours are listed, so longer bonds may be left out.", "The remaining notes are on the crystal's structure and ground state.", "Without spin–orbit coupling, a narrow gap in r²SCAN+rVV10 of a compound of Sb, Te, Hg or Tl can be too wide as well as too narrow."], "caution": "Some of these results are doubtful; see the notes after them.", "values": {"host_band_gap_eV": 0.83, "stable_charges": [1, -1], "further_charges_may_be_stable": true, "transition_levels": [{"charges": "+1/-1", "above_valence_band_eV": 0.77, "below_conduction_band_eV": 0.06}]}, "structure": {"cell": {"a": 14.096, "b": 4, "c": 9.913, "beta": 96.68}, "sites": [["Sb", "4i", 0.1142, 0, 0.4524], ["Sb", "4i", 0.3044, 0, 0.8632], ["Se", "4i", 0.1245, 0, 0.9616], ["Se", "4i", 0.2761, 0, 0.3452], ["Se", "4i", 0.4689, 0, 0.7088]], "relaxed_in": "r²SCAN+rVV10", "starting_structure": "a guess, made by putting other elements into another crystal's structure, and relaxing or resizing it with learned potentials"}, "ground_state": {"method": "r²SCAN+rVV10", "program": "our DFT code", "energy_above_hull_meV_per_atom": 16, "magnetic_order": "none"}, "notes_on_the_results": {"notes": ["VASP then ran HSE06 on two of the defect's structures and on the perfect cell, with the atoms held. Those are the states that were stable in r²SCAN or might become so, and the hybrid hasn't tested any other charge. The valence-band top is the perfect cell's highest level, moved by HSE06's own step from its k-point to the true top, and the gap of 0.8 eV is HSE06's by our DFT code. These values leave out spin–orbit coupling, which narrows the ground state's gap by 0.07 eV. The step from the perfect cell's highest filled level to the valence-band top is 0.30 eV, by two HSE06 runs in our DFT code on r²SCAN+rVV10's structures: the perfect supercell at its one k-point, and the crystal's own cell on a k-mesh. Having only one k-point shifts that level, usually downwards through the exact exchange, and counting the step from it cancels that error.", "As the Fermi level rises through the gap, the defect's charge goes from +1 to −1. (+1/−1) lies 0.77 eV above the valence-band top and 0.06 eV below the conduction-band bottom. It takes more than one electron at once, but there the charge 0 lies 0.06 eV higher by a hydrogen-like estimate, so near that a negative U isn't shown.", "Counting from the valence-band top, the study from r²SCAN+rVV10's energies, in the same gap, has (+1/−1) at 0.75 eV.", "At a charge of +1, it has 6 Se at 2.69 to 2.97 Å, where Sb had 6 Se at 2.76 to 3.00 Å. At a charge of −1, it has 4 Se at 2.68 to 2.88 Å, where Sb had 6 Se at 2.76 to 3.00 Å (of which 2 Se are now 3.29 to 3.35 Å away).", "The level (+1/−1) lies so near the conduction-band bottom that the charge −1 may not be stable.", "The remaining notes are on the crystal's structure and ground state.", "The crystal lies 16 meV per atom above another structure of this formula, a measured one (COD 1537807) in space group Pnma, whose strongest bonds, judged by their lengths, form chains."]}, "run_times": {"this_property": ["Our DFT code, r²SCAN single point, 2 runs (10 atoms): 9 s (40 k-points) and 14 s (144 k-points) on 4 vCPUs (AMD EPYC).", "Our DFT code, r²SCAN single point with band energies (10 atoms, 96 k-points, bands at 141 k-points): 16 s on 16 vCPUs (AMD EPYC).", "Our DFT code, r²SCAN single point with band energies, 4 runs (10 atoms): from 12 s (96 k-points, bands at 10 k-points) to 18 s (96 k-points, bands at 39 k-points) on 4 vCPUs (AMD EPYC), summing to 61 s.", "Our DFT code, HSE06 single point with band energies (10 atoms, 60 k-points, bands at 7 k-points): 3.3 min on 16 vCPUs (AMD EPYC).", "Our DFT code, r²SCAN DFPT Γ-point phonons, permittivity and Born charges with their ground state (10 atoms, 144 k-points, further k-points of its own for the field's response): 2.8 min on 16 vCPUs (AMD EPYC).", "pydefect, finite-size charge corrections, 13 runs: 2 to 5 s each on 4 vCPUs, summing to 40 s.", "Our DFT code, HSE06 single point of the perfect supercell for the step to the valence-band top (50 atoms, 1 k-point): 13 s on 16 vCPUs (Intel Xeon).", "Our DFT code, HSE06 single point with band edges for the step to the valence-band top (10 atoms, 84 k-points): 28 s on 16 vCPUs (Intel Xeon).", "Its runs, timed or not, include those on the perfect crystal, and the semilocal search for the defect's structures."]}}